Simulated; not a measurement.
{"series": "On fluorinated wurtzite ZnO(10-10), with 11.9 F per nm², MCl₄ hands one Cl to one Zn atom, and leaves with one of the surface's halogen atoms", "what_changes": "the central atom M", "about": "These values are gathered from the members' own records, and the series may have further members that aren't given here. A pair of members is compared in the methods that have both. The methods disagree on it if two put it in opposite orders, each by more than any stated margin, and it's otherwise too close to tell if one is within that margin. Signs are counted likewise. A percentage is null where the mean size is within the margin. Agreement between methods doesn't show that they're right.", "quantities": [{"quantity": "the barrier from the lowest earlier minimum on the surface to the saddle, in eV", "methods_and_checks": ["A model of a step in thermal atomic layer etching. Materials and reagents are varied systematically, so this pair needn't be a known or workable etch. A star marks what is bound to the surface. Each gas is the one written molecule, though some would condense or form dimers, as those of Al and Ga do strongly. Plane-wave PAW DFT on slabs in the DFT code, with no zero-point terms. A learned potential proposed the structures, r²SCAN+rVV10 converged them, and any other method is a single point on those. This sort missed our check against the temperatures at which chlorosilanes begin to exchange Cl for F on fluoride powders, which tests only an order. Over 14 cases, the path's highest point over the free reagent in r²SCAN+rVV10 put 16 of 22 like pairs (73%) in the measured order, where the mark was 75% and chance gives 50%. No other reagent or sort of surface was tested. Si(CH₃)₄, which doesn't react, lay above SiCl₄ on 5 of the 5 fluorides that have both values, where the mark was 5 of 6. No single step's measured barrier was found. RPBE has no dispersion term, so can put a state that dispersion binds, as it does a large adsorbed molecule, far too high. The methods' agreement is therefore also counted without it. A search with twice the effort and another seed led DFT to a highest saddle or a product over 0.1 eV lower in 8 of 28 repeated cases (by up to 1.19 eV), and to another sort of outcome in 3. On bare oxides alone, it found a lower one in 4 of 7. "], "members": [{"member": "C", "note": "F* + CCl₄ → Cl* + CFCl₃. C goes to a bridging F that isn't bonded to that Zn atom. On its way CCl₃ is held as a cation, with a Bader charge of +0.8. The path starts after a move of one of the surface's F, whose barrier is unknown. It's on the prepared surface, which can rebuild to a lower form. Its own record lists a doubt.", "r²SCAN+rVV10": 0.44, "HSE06-D3(BJ)": 0.79, "rev-vdW-DF2": 0.58, "RPBE": 1.09}, {"member": "Ge", "note": "F* + GeCl₄ → Cl* + GeFCl₃. Ge goes to a bridging F of the same Zn atom. It's on the prepared surface, which can rebuild to a lower form.", "r²SCAN+rVV10": 0.51, "HSE06-D3(BJ)": 0.57, "rev-vdW-DF2": 0.5, "RPBE": 0.62, "ωB97M-V": 0.56}, {"member": "Hf", "note": "No reliable value was found."}, {"member": "Si", "note": "F* + SiCl₄ → Cl* + SiFCl₃. Si goes to a bridging F of the same Zn atom. It's on the prepared surface, which can rebuild to a lower form.", "r²SCAN+rVV10": 0.56, "HSE06-D3(BJ)": 0.61, "rev-vdW-DF2": 0.6, "RPBE": 0.84, "ωB97M-V": 0.6}, {"member": "Sn", "note": "No reliable value was found."}, {"member": "Ti", "note": "F* + TiCl₄ → Cl* + TiFCl₃. Ti goes to a bridging F of the same Zn atom. The Ti–F bond is already made at the path's start, and its forming may have a barrier. The path's last stretch only trades one F for another, and may not be needed. No path was converged up to one of its minima, so a higher saddle may lie there. It's on the prepared surface, which can rebuild to a lower form. Only a part of the step has a saddle."}, {"member": "Zr", "note": "No reliable value was found."}], "agreement": {"margin": 0.03, "all methods but RPBE": {"on_each_member's_sign": {"agree": 3, "disagree": 0}, "on_each_pair's_order": {"agree": 1, "disagree": 2}}, "all methods": {"on_each_member's_sign": {"agree": 3, "disagree": 0}, "on_each_pair's_order": {"agree": 1, "disagree": 2}}, "HSE06-D3(BJ) against r²SCAN+rVV10": {"on_each_member's_sign": {"agree": 3, "disagree": 0}, "on_each_pair's_order": {"agree": 1, "disagree": 2}, "mean_difference": 0.153, "mean_absolute_difference_as_percent_of_the_mean_size": 30.5, "mean_absolute_difference_in_changes_between_members_as_percent_of_their_mean_size": 250.0}, "rev-vdW-DF2 against r²SCAN+rVV10": {"on_each_member's_sign": {"agree": 3, "disagree": 0}, "on_each_pair's_order": {"agree": 1, "disagree": 1, "too_close_to_tell": 1}, "mean_difference": 0.0567, "mean_absolute_difference_as_percent_of_the_mean_size": 12.6, "mean_absolute_difference_in_changes_between_members_as_percent_of_their_mean_size": 125.0}, "ωB97M-V against r²SCAN+rVV10": {"on_each_member's_sign": {"agree": 2, "disagree": 0}, "on_each_pair's_order": {"agree": 1, "disagree": 0}, "mean_difference": 0.045, "mean_absolute_difference_as_percent_of_the_mean_size": 8.4, "mean_absolute_difference_in_changes_between_members_as_percent_of_their_mean_size": 20.0}, "RPBE against r²SCAN+rVV10": {"on_each_member's_sign": {"agree": 3, "disagree": 0}, "on_each_pair's_order": {"agree": 1, "disagree": 2}, "mean_difference": 0.347, "mean_absolute_difference_as_percent_of_the_mean_size": 68.9, "mean_absolute_difference_in_changes_between_members_as_percent_of_their_mean_size": 450.0}}}, {"quantity": "the largest rise on the whole way from the reactants to the products, any desorption included, in eV", "methods_and_checks": ["A model of a step in thermal atomic layer etching. Materials and reagents are varied systematically, so this pair needn't be a known or workable etch. A star marks what is bound to the surface. Each gas is the one written molecule, though some would condense or form dimers, as those of Al and Ga do strongly. Plane-wave PAW DFT on slabs in the DFT code, with no zero-point terms. A learned potential proposed the structures, r²SCAN+rVV10 converged them, and any other method is a single point on those. This sort missed our check against the temperatures at which chlorosilanes begin to exchange Cl for F on fluoride powders, which tests only an order. Over 14 cases, the path's highest point over the free reagent in r²SCAN+rVV10 put 16 of 22 like pairs (73%) in the measured order, where the mark was 75% and chance gives 50%. No other reagent or sort of surface was tested. Si(CH₃)₄, which doesn't react, lay above SiCl₄ on 5 of the 5 fluorides that have both values, where the mark was 5 of 6. No single step's measured barrier was found. RPBE has no dispersion term, so can put a state that dispersion binds, as it does a large adsorbed molecule, far too high. The methods' agreement is therefore also counted without it. A search with twice the effort and another seed led DFT to a highest saddle or a product over 0.1 eV lower in 8 of 28 repeated cases (by up to 1.19 eV), and to another sort of outcome in 3. On bare oxides alone, it found a lower one in 4 of 7. "]}, {"quantity": "the saddle's energy from the gas, in eV", "methods_and_checks": ["A model of a step in thermal atomic layer etching. Materials and reagents are varied systematically, so this pair needn't be a known or workable etch. A star marks what is bound to the surface. Each gas is the one written molecule, though some would condense or form dimers, as those of Al and Ga do strongly. Plane-wave PAW DFT on slabs in the DFT code, with no zero-point terms. A learned potential proposed the structures, r²SCAN+rVV10 converged them, and any other method is a single point on those. This sort missed our check against the temperatures at which chlorosilanes begin to exchange Cl for F on fluoride powders, which tests only an order. Over 14 cases, the path's highest point over the free reagent in r²SCAN+rVV10 put 16 of 22 like pairs (73%) in the measured order, where the mark was 75% and chance gives 50%. No other reagent or sort of surface was tested. Si(CH₃)₄, which doesn't react, lay above SiCl₄ on 5 of the 5 fluorides that have both values, where the mark was 5 of 6. No single step's measured barrier was found. RPBE has no dispersion term, so can put a state that dispersion binds, as it does a large adsorbed molecule, far too high. The methods' agreement is therefore also counted without it. A search with twice the effort and another seed led DFT to a highest saddle or a product over 0.1 eV lower in 8 of 28 repeated cases (by up to 1.19 eV), and to another sort of outcome in 3. On bare oxides alone, it found a lower one in 4 of 7. "]}, {"quantity": "the adsorption energy, in eV", "methods_and_checks": ["A model of a step in thermal atomic layer etching. Materials and reagents are varied systematically, so this pair needn't be a known or workable etch. A star marks what is bound to the surface. Each gas is the one written molecule, though some would condense or form dimers, as those of Al and Ga do strongly. Plane-wave PAW DFT on slabs in the DFT code, with no zero-point terms. A learned potential proposed the structures, r²SCAN+rVV10 converged them, and any other method is a single point on those. This sort missed our check against the temperatures at which chlorosilanes begin to exchange Cl for F on fluoride powders, which tests only an order. Over 14 cases, the path's highest point over the free reagent in r²SCAN+rVV10 put 16 of 22 like pairs (73%) in the measured order, where the mark was 75% and chance gives 50%. No other reagent or sort of surface was tested. Si(CH₃)₄, which doesn't react, lay above SiCl₄ on 5 of the 5 fluorides that have both values, where the mark was 5 of 6. No single step's measured barrier was found. RPBE has no dispersion term, so can put a state that dispersion binds, as it does a large adsorbed molecule, far too high. The methods' agreement is therefore also counted without it. A search with twice the effort and another seed led DFT to a highest saddle or a product over 0.1 eV lower in 8 of 28 repeated cases (by up to 1.19 eV), and to another sort of outcome in 3. On bare oxides alone, it found a lower one in 4 of 7. "], "members": [{"member": "C", "note": "F* + CCl₄ → Cl* + CFCl₃. It's on the prepared surface, which can rebuild to a lower form. Its own record lists a doubt.", "r²SCAN+rVV10": -0.52, "HSE06-D3(BJ)": -0.47, "rev-vdW-DF2": -0.35, "RPBE": 0.45}, {"member": "Ge", "note": "F* + GeCl₄ → Cl* + GeFCl₃. It's on the prepared surface, which can rebuild to a lower form.", "r²SCAN+rVV10": -0.57, "HSE06-D3(BJ)": -0.59, "rev-vdW-DF2": -0.4, "RPBE": 0.41, "ωB97M-V": -0.57}, {"member": "Hf", "note": "F* + HfCl₄ → Cl* + HfFCl₃. The gas is bound as an adduct, by its Hf to the surface's O. It's on the prepared surface, which can rebuild to a lower form. Its own record lists a doubt. In the adsorbed complex, from which the barrier counts, a Cl bridges to Zn134, which has moved 1.9 Å from its site and let go of O118. That Hf–Cl bond is 17% longer than in the gas, and a second Cl bridges to Zn132, which is equivalent to the reacting atom and has let go of F140. ", "r²SCAN+rVV10": -2.33, "HSE06-D3(BJ)": -2.23, "rev-vdW-DF2": -1.72, "RPBE": 0.01, "ωB97M-V": -2.38}, {"member": "Si", "note": "F* + SiCl₄ → Cl* + SiFCl₃. It's on the prepared surface, which can rebuild to a lower form.", "r²SCAN+rVV10": -0.54, "HSE06-D3(BJ)": -0.56, "rev-vdW-DF2": -0.38, "RPBE": 0.41, "ωB97M-V": -0.53}, {"member": "Sn", "note": "F* + SnCl₄ → Cl* + SnFCl₃. The gas is bound as an adduct, by its Sn to the surface's F. It's on the prepared surface, which can rebuild to a lower form. Its own record lists a doubt.", "r²SCAN+rVV10": -1.1, "HSE06-D3(BJ)": -0.91, "rev-vdW-DF2": -0.68, "RPBE": 0.51, "ωB97M-V": -0.94}, {"member": "Ti", "note": "No reliable value was found."}, {"member": "Zr", "note": "F* + ZrCl₄ → Cl* + ZrFCl₃. The gas is bound as an adduct, by its Zr to the surface's O. It's on the prepared surface, which can rebuild to a lower form. Its own record lists a doubt. In the adsorbed complex, from which the barrier counts, a Cl bridges to Zn133, which has moved 1.9 Å from its site and let go of O117. That Zr–Cl bond is 17% longer than in the gas, and a second Cl bridges to Zn130, which has let go of F138. ", "r²SCAN+rVV10": -2.29, "HSE06-D3(BJ)": -2.21, "rev-vdW-DF2": -1.69, "RPBE": 0.05, "ωB97M-V": -2.36}], "agreement": {"margin": 0.03, "all methods but RPBE": {"on_each_member's_sign": {"agree": 6, "disagree": 0}, "on_each_pair's_order": {"agree": 12, "disagree": 0, "too_close_to_tell": 3}}, "all methods": {"on_each_member's_sign": {"agree": 0, "disagree": 5, "too_close_to_tell": 1}, "on_each_pair's_order": {"agree": 9, "disagree": 3, "too_close_to_tell": 3}}, "HSE06-D3(BJ) against r²SCAN+rVV10": {"on_each_member's_sign": {"agree": 6, "disagree": 0}, "on_each_pair's_order": {"agree": 12, "disagree": 0, "too_close_to_tell": 3}, "mean_difference": 0.0633, "mean_absolute_difference_as_percent_of_the_mean_size": 6.3, "mean_absolute_difference_in_changes_between_members_as_percent_of_their_mean_size": 9.7}, "rev-vdW-DF2 against r²SCAN+rVV10": {"on_each_member's_sign": {"agree": 6, "disagree": 0}, "on_each_pair's_order": {"agree": 12, "disagree": 0, "too_close_to_tell": 3}, "mean_difference": 0.355, "mean_absolute_difference_as_percent_of_the_mean_size": 29.0, "mean_absolute_difference_in_changes_between_members_as_percent_of_their_mean_size": 25.6}, "ωB97M-V against r²SCAN+rVV10": {"on_each_member's_sign": {"agree": 5, "disagree": 0}, "on_each_pair's_order": {"agree": 8, "disagree": 0, "too_close_to_tell": 2}, "mean_difference": 0.01, "mean_absolute_difference_as_percent_of_the_mean_size": 4.2, "mean_absolute_difference_in_changes_between_members_as_percent_of_their_mean_size": 9.8}, "RPBE against r²SCAN+rVV10": {"on_each_member's_sign": {"agree": 0, "disagree": 5, "too_close_to_tell": 1}, "on_each_pair's_order": {"agree": 10, "disagree": 3, "too_close_to_tell": 2}, "mean_difference": 1.53, "mean_absolute_difference_as_percent_of_the_mean_size": 125.0, "mean_absolute_difference_in_changes_between_members_as_percent_of_their_mean_size": 78.8}}}, {"quantity": "the reaction energy, in eV", "methods_and_checks": ["A model of a step in thermal atomic layer etching. Materials and reagents are varied systematically, so this pair needn't be a known or workable etch. A star marks what is bound to the surface. Each gas is the one written molecule, though some would condense or form dimers, as those of Al and Ga do strongly. Plane-wave PAW DFT on slabs in the DFT code, with no zero-point terms. A learned potential proposed the structures, r²SCAN+rVV10 converged them, and any other method is a single point on those. This sort missed our check against the temperatures at which chlorosilanes begin to exchange Cl for F on fluoride powders, which tests only an order. Over 14 cases, the path's highest point over the free reagent in r²SCAN+rVV10 put 16 of 22 like pairs (73%) in the measured order, where the mark was 75% and chance gives 50%. No other reagent or sort of surface was tested. Si(CH₃)₄, which doesn't react, lay above SiCl₄ on 5 of the 5 fluorides that have both values, where the mark was 5 of 6. No single step's measured barrier was found. RPBE has no dispersion term, so can put a state that dispersion binds, as it does a large adsorbed molecule, far too high. The methods' agreement is therefore also counted without it. A search with twice the effort and another seed led DFT to a highest saddle or a product over 0.1 eV lower in 8 of 28 repeated cases (by up to 1.19 eV), and to another sort of outcome in 3. On bare oxides alone, it found a lower one in 4 of 7. "], "members": [{"member": "C", "note": "F* + CCl₄ → Cl* + CFCl₃. It's on the prepared surface, which can rebuild to a lower form. The surface after is in the lowest form that was found with the ligand on that atom, and not the path's own. Its own record lists a doubt.", "r²SCAN+rVV10": -0.84, "rev-vdW-DF2": -0.72, "RPBE": -0.59, "HSE06-D3(BJ)": -0.88, "ωB97M-V": -0.79}, {"member": "Ge", "note": "F* + GeCl₄ → Cl* + GeFCl₃. It's on the prepared surface, which can rebuild to a lower form.", "r²SCAN+rVV10": -0.47, "HSE06-D3(BJ)": -0.47, "rev-vdW-DF2": -0.41, "RPBE": -0.32, "ωB97M-V": -0.43}, {"member": "Hf", "note": "F* + HfCl₄ → Cl* + HfFCl₃. It's on the prepared surface, which can rebuild to a lower form. Its own record lists a doubt.", "r²SCAN+rVV10": -0.78, "HSE06-D3(BJ)": -0.82, "rev-vdW-DF2": -0.76, "RPBE": -0.61, "ωB97M-V": -0.77}, {"member": "Si", "note": "F* + SiCl₄ → Cl* + SiFCl₃. It's on the prepared surface, which can rebuild to a lower form.", "r²SCAN+rVV10": -1.08, "HSE06-D3(BJ)": -1.08, "rev-vdW-DF2": -1.0, "RPBE": -0.88, "ωB97M-V": -1.05}, {"member": "Sn", "note": "F* + SnCl₄ → Cl* + SnFCl₃. It's on the prepared surface, which can rebuild to a lower form. Its own record lists a doubt.", "r²SCAN+rVV10": -0.26, "HSE06-D3(BJ)": -0.27, "rev-vdW-DF2": -0.22, "RPBE": -0.07, "ωB97M-V": -0.22}, {"member": "Ti", "note": "F* + TiCl₄ → Cl* + TiFCl₃. It's on the prepared surface, which can rebuild to a lower form. Its own record lists a doubt.", "r²SCAN+rVV10": -0.79, "HSE06-D3(BJ)": -0.84, "rev-vdW-DF2": -0.75, "RPBE": -0.62, "ωB97M-V": -0.81}, {"member": "Zr", "note": "F* + ZrCl₄ → Cl* + ZrFCl₃. It's on the prepared surface, which can rebuild to a lower form. Its own record lists a doubt.", "r²SCAN+rVV10": -0.77, "HSE06-D3(BJ)": -0.82, "rev-vdW-DF2": -0.76, "RPBE": -0.62, "ωB97M-V": -0.79}], "agreement": {"margin": 0.03, "all methods but RPBE": {"on_each_member's_sign": {"agree": 7, "disagree": 0}, "on_each_pair's_order": {"agree": 15, "disagree": 2, "too_close_to_tell": 4}}, "all methods": {"on_each_member's_sign": {"agree": 7, "disagree": 0}, "on_each_pair's_order": {"agree": 15, "disagree": 2, "too_close_to_tell": 4}}, "rev-vdW-DF2 against r²SCAN+rVV10": {"on_each_member's_sign": {"agree": 7, "disagree": 0}, "on_each_pair's_order": {"agree": 15, "disagree": 2, "too_close_to_tell": 4}, "mean_difference": 0.0529, "mean_absolute_difference_as_percent_of_the_mean_size": 7.4, "mean_absolute_difference_in_changes_between_members_as_percent_of_their_mean_size": 14.6}, "HSE06-D3(BJ) against r²SCAN+rVV10": {"on_each_member's_sign": {"agree": 7, "disagree": 0}, "on_each_pair's_order": {"agree": 18, "disagree": 0, "too_close_to_tell": 3}, "mean_difference": -0.0271, "mean_absolute_difference_as_percent_of_the_mean_size": 3.8, "mean_absolute_difference_in_changes_between_members_as_percent_of_their_mean_size": 8.7}, "ωB97M-V against r²SCAN+rVV10": {"on_each_member's_sign": {"agree": 7, "disagree": 0}, "on_each_pair's_order": {"agree": 15, "disagree": 0, "too_close_to_tell": 6}, "mean_difference": 0.0186, "mean_absolute_difference_as_percent_of_the_mean_size": 4.2, "mean_absolute_difference_in_changes_between_members_as_percent_of_their_mean_size": 11.2}, "RPBE against r²SCAN+rVV10": {"on_each_member's_sign": {"agree": 7, "disagree": 0}, "on_each_pair's_order": {"agree": 15, "disagree": 0, "too_close_to_tell": 6}, "mean_difference": 0.183, "mean_absolute_difference_as_percent_of_the_mean_size": 25.7, "mean_absolute_difference_in_changes_between_members_as_percent_of_their_mean_size": 13.0}}}]}